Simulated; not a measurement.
{"title": "On bare α-Al₂O₃(0001), one Al atom takes 3 CH₃COO", "sort": "removal by an acid", "process": "A model of a step in thermal atomic layer etching. Materials and reagents are varied systematically, so this pair needn't be a known or workable etch.", "surface": "bare α-Al₂O₃(0001). The reacting atom is one of the top Al atoms, chosen for its low coordination. It starts with 3 O as neighbours.", "notation": "Each energy is that of its equation's right side less the left, so it's negative where energy is released. What isn't in square brackets is a gas.", "series": [{"series": "On oxides, a metal atom takes 3 CH₃COO", "what_changes": "the surface", "here": "bare α-Al₂O₃(0001)"}, {"series": "On bare α-Al₂O₃(0001), one Al atom takes 3 of an anionic ligand", "what_changes": "the ligand", "here": "CH₃COO"}, {"series": "On bare α-Al₂O₃(0001), one Al atom takes one CH₃COO after another", "what_changes": "their number", "here": 3}, {"series": "On oxides, a metal atom takes as many CH₃COO as its valence", "what_changes": "the surface", "here": "bare α-Al₂O₃(0001)"}], "method": {"slab": "The slab was cut from the bulk crystal, with 4 Al–O₃–Al layers, of which the lowest is held. Its back is bare and relaxed. For this record DFT relaxed all but the 35 held atoms of the slab's 140 (Al₅₆O₈₄), in a periodic cell of 12.58 by 12.58 Å at 120° (1.37 nm²) that is 27.5 Å high.", "dft": "Plane-wave PAW DFT in our DFT code, with a cutoff of 570 eV (around which the plane waves fade out), the Γ point alone, Gaussian smearing of 0.02 eV and a dipole correction. Each gas is one molecule in a box, at the same cutoff. Structures were converged on r²SCAN+rVV10's own forces, to 0.03 eV/Å unless a doubt says otherwise, by our optimiser, in which a learned potential only chooses the next point. Each energy is then a single point with a search for lower electronic states, magnetic ones included. The values in HSE06-D3(BJ), rev-vdW-DF2, RPBE and ωB97M-V are such single points on r²SCAN+rVV10's structures, and not those methods' own minima or saddles. RPBE has no dispersion term, so can put a state that dispersion binds, as it does a large adsorbed molecule, far too high.", "search": "Each changed surface was searched with the potential PET-MAD-S 1.6, learned from r²SCAN without spin, with D3(BJ) added, in 432 to 672 relaxations from random starts, short hot dynamics, ligands placed anew, hops of anions and hops of protons. Only forms in which every ligand is whole and bonded to the reacting atom, and no other metal atom has moved by over 1.6 Å, were counted. Those counts include a deeper search, from new starts and with more moves of anions, for the surface with 2 CH₃COO on its Al atom and 2 H on its O atoms, the surface with 3 CH₃COO on its Al atom and 3 H on its O atoms and the surface without its Al atom and with 3 H in its place. The vacancy was also searched without the limit on moves, which gained 0.1 eV at most. More starts were then made from these states' forms and their relatives' (with other ligands, or more or fewer, on this slab or a like one), and most were first relaxed and ranked with a second learned potential. Such a start led DFT to the given form of [the surface with 3 CH₃COO on its Al atom and 3 H on its O atoms]. This record's counts and times leave out that ranking, and the starts that weren't kept. Molecules' shapes and spins were searched with the learned potential OrbMol-v2. DFT relaxed the lowest one or few of each, and its own lowest is given. A lower form may exist.", "crystal": "The bulk crystal is Al₂O₃ in the space group R-3c, relaxed in r²SCAN+rVV10, with a 5×5×5 mesh of k-points."}, "known_errors": ["This sort missed our check against whether acetylacetone etches oxide powders continuously, a little or not at all, which tests only an order. Over 9 cases, the energy of an atom's whole removal from one flat face in r²SCAN+rVV10 put 7 of 20 like pairs (35%) in the measured order, where the mark was 75% and chance gives 50%. So these energies alone don't tell which oxides an acid etches. No other acid was tested. Split afterwards, 4 of 6 pairs of one valence were right, but only 3 of the other 14. The likely reason is that these energies lack the entropy of the gas that is used up, and so favour a metal that takes more ligands.", "A search with twice the effort and another seed led DFT to a form of one of the changed surfaces over 0.1 eV lower in 11 of 46 repeated cases (by up to 1.33 eV). Those repeats were made without any deeper search. On halides, slabs with 1.5 to 2.1 times the atoms changed 12 cases' energies by 0.076 eV on average (2.1% of their mean size), and by at most 0.22. VASP, on the same structures and where it found the same total moments, changed 26 cases' energies by 0.035 eV on average (1.3% of their mean size), and by at most 0.18. A finer k-mesh changed 24 cases' energies by 0.007 eV on average (0.2% of their mean size), and by at most 0.08.", "With two or more ligands on the atom, one search alone can miss a far lower form. ", "Molecules and crystals passed our check of the changes between like cases, against measured or tabulated enthalpies, which include the vibrations that these energies lack. r²SCAN+rVV10's mean errors, with their shares of the enthalpies' mean size, were 0.17 eV (5%) for 19 sublimations of halides, 0.10 eV (9%) for 13 gaseous dimers and adducts, 0.31 eV (33%) for 9 gas reactions that each exchange two to four F for Cl (half of it from InF₃ alone) and 0.33 eV (35%) for 4 reactions that form gaseous acetylacetonates. In the first two groups its values mostly lie above the enthalpies. On r²SCAN+rVV10's structures the four shares were 4, 8, 50 and 52% in HSE06-D3(BJ); 11, 10, 39 and 46% in rev-vdW-DF2; 43, 42, 41 and 53% in RPBE; 4, 5, 35 and 24% in ωB97M-V.", "Energies are electronic ones, extrapolated to no smearing, with no zero-point, thermal or entropy terms and no spin–orbit coupling. They hold for this slab and coverage, and the slab's size wasn't varied for this case.", "These are differences between minima. No barrier was calculated, nor any decomposition of the ligands, and each gas is the one written molecule, though some would condense or form larger ones."], "values": [{"quantity": "energy to take up the last ligand from its acid", "definition": "[the surface with 2 CH₃COO on its Al atom and 2 H on its O atoms] + CH₃COOH → [the surface with 3 CH₃COO on its Al atom and 3 H on its O atoms]", "eV": {"r²SCAN+rVV10": -2.79, "HSE06-D3(BJ)": -2.67, "rev-vdW-DF2": -2.52, "RPBE": -1.99, "ωB97M-V": -2.75}, "agreement": "The 4 methods with dispersion agree on the sign, and span 0.27 eV, or 10% of r²SCAN+rVV10's value. RPBE, without dispersion, has the same sign as r²SCAN+rVV10."}, {"quantity": "energy for the atom to leave with its ligands", "definition": "[the surface with 3 CH₃COO on its Al atom and 3 H on its O atoms] → [the surface without its Al atom and with 3 H in its place] + Al(CH₃COO)₃", "eV": {"r²SCAN+rVV10": 6.44, "HSE06-D3(BJ)": 6.55, "rev-vdW-DF2": 5.91, "RPBE": 4.2, "ωB97M-V": 6.48}, "agreement": "The 4 methods with dispersion agree on the sign, and span 0.64 eV, or 10% of r²SCAN+rVV10's value. RPBE, without dispersion, has the same sign as r²SCAN+rVV10."}, {"quantity": "energy of the whole removal from this site", "definition": "[the starting surface] + 3 CH₃COOH → [the surface without its Al atom and with 3 H in its place] + Al(CH₃COO)₃", "eV": {"r²SCAN+rVV10": -2.46, "HSE06-D3(BJ)": -2.06, "rev-vdW-DF2": -2.13, "RPBE": -1.68, "ωB97M-V": -2.29}, "agreement": "The 4 methods with dispersion agree on the sign, and span 0.40 eV, or 16% of r²SCAN+rVV10's value. RPBE, without dispersion, has the same sign as r²SCAN+rVV10."}, {"quantity": "energy of the whole removal from the bulk crystal", "definition": "[one Al atom's share of the bulk crystal] + 3 CH₃COOH → Al(CH₃COO)₃ + 1.5 H₂O", "eV": {"r²SCAN+rVV10": 0.47, "HSE06-D3(BJ)": 0.71, "rev-vdW-DF2": 0.43, "RPBE": 0.02, "ωB97M-V": 0.55}, "agreement": "The 4 methods with dispersion agree on the sign, and span 0.28 eV, or 60% of r²SCAN+rVV10's value."}], "notes": ["With 2 CH₃COO, 1 of the surface's own O has changed site. That state's energy includes this, on which the methods can differ much.", "With 2 CH₃COO, the Al atom has moved 2.8 Å from its site.", "With 3 CH₃COO, the Al atom has moved 5.6 Å from its site."], "states": {"about": "All of these are r²SCAN+rVV10's, unless a key names another method. An atom's number is its place in the cell, and a bonded neighbour is any atom within about 1.3 times the sum of the covalent radii. A slab's gap and edges are those of the whole thin slab at its k-points, surface states and underside included, so they aren't the material's own. Where a molecule has no bound empty level, its LUMO is a state of its box. The dipole is the whole cell's, and is positive where its positive end is on top. Numbers differ from state to state. Positions are those of the reacting atom, its ligands and their bonded neighbours, or of the atoms around a vacancy, with the vacuum along +z.", "each": [{"state": "the starting surface", "formula": "Al₅₆O₈₄", "bonded_neighbours_Å": {"Al139": "O130 1.69, O126 1.69, O118 1.69"}, "bonds_that_tie_it_to_the_surface_Å": {"Al139": [1.69, 1.69, 1.69]}, "bader_charges_e": {"Al139": 2.55}, "gap_eV": {"r²SCAN+rVV10": 5.37, "HSE06-D3(BJ)": 6.18}, "band_edges_from_the_vacuum_eV": {"r²SCAN+rVV10": {"highest_filled": -6.65, "lowest_empty": -1.28}, "HSE06-D3(BJ)": {"highest_filled": -7.37, "lowest_empty": -1.19}}, "dipole_e_Å": 0.01}, {"state": "the surface with 2 CH₃COO on its Al atom and 2 H on its O atoms", "formula": "Al₅₆C₄H₈O₈₈", "other_starts_relaxed_by_dft_lie_higher_by_eV": [0.29, 0.35, 0.6], "bonded_neighbours_Å": {"Al139": "O130 1.81, O145 1.86, O116 1.87, O150 1.88, O119 1.97, O123 2.02", "H141": "O118 0.97", "H149": "O119 0.96"}, "bonds_that_tie_it_to_the_surface_Å": {"Al139": [1.81, 1.87, 1.97, 2.02]}, "ligands'_bonds_to_metal_atoms_Å": ["CH₃COO: O142–Al136 1.82, O145–Al139 1.86", "CH₃COO: O150–Al139 1.88, O153–Al105 2.11, O153–Al112 1.90"], "rise_from_its_starting_place_Å": 1.09, "bader_charges_e": {"Al139": 2.61, "O142": -1.37, "O145": -1.37, "O150": -1.34, "O153": -1.42, "sum over the ligands": -1.77}, "gap_eV": {"r²SCAN+rVV10": 4.73, "HSE06-D3(BJ)": 5.98}, "dipole_e_Å": 0.37}, {"state": "the surface with 3 CH₃COO on its Al atom and 3 H on its O atoms", "formula": "Al₅₆C₆H₁₂O₉₀", "other_starts_relaxed_by_dft_lie_higher_by_eV": [0.31, 0.68, 1.08, 1.3, 1.31, 1.39], "bonded_neighbours_Å": {"Al139": "O114 1.89, O128 1.90, O121 1.90, O154 1.90, O158 1.91, O147 1.91", "H141": "O126 0.96", "H142": "O130 0.96", "H143": "O118 0.97"}, "bonds_that_tie_it_to_the_surface_Å": {"Al139": [1.89, 1.9, 1.9]}, "ligands'_bonds_to_metal_atoms_Å": ["CH₃COO: O144–Al137 1.82, O147–Al139 1.91", "CH₃COO: O151–Al135 1.82, O154–Al139 1.90", "CH₃COO: O158–Al139 1.91, O161–Al134 1.82"], "rise_from_its_starting_place_Å": 1.18, "bader_charges_e": {"Al139": 2.6, "O144": -1.37, "O147": -1.36, "O151": -1.37, "O154": -1.36, "O158": -1.36, "O161": -1.37, "sum over the ligands": -2.62}, "gap_eV": {"r²SCAN+rVV10": 4.67, "HSE06-D3(BJ)": 5.82}, "band_edges_from_the_vacuum_eV": {"r²SCAN+rVV10": {"highest_filled": -5.55, "lowest_empty": -0.88}, "HSE06-D3(BJ)": {"highest_filled": -6.32, "lowest_empty": -0.5}}, "dipole_e_Å": 0.78}, {"state": "CH₃COOH", "formula": "C₂H₄O₂", "bonded_neighbours_Å": {"H1": "O2 0.97"}, "bader_charges_e": {"H1": 0.59, "O5": -1.23}}, {"state": "the surface without its Al atom and with 3 H in its place", "formula": "Al₅₅H₃O₈₄", "bonded_neighbours_Å": {"H140": "O130 0.96", "H141": "O126 0.97", "H142": "O118 0.96", "O130": "H140 0.96, Al111 1.80, Al102 1.89", "O118": "H142 0.96, Al107 1.80, Al104 1.89", "O126": "H141 0.97, Al112 1.79, Al105 1.86"}, "gap_eV": {"r²SCAN+rVV10": 5.38, "HSE06-D3(BJ)": 6.21}, "dipole_e_Å": 0.02}, {"state": "Al(CH₃COO)₃", "formula": "AlC₆H₉O₆", "bonded_neighbours_Å": {"Al1": "O2 1.91, O12 1.91, O16 1.91, O19 1.92, O9 1.92, O5 1.92, C10 2.25, C3 2.25, C17 2.26"}, "bader_charges_e": {"Al1": 2.58, "O2": -1.33, "O5": -1.33, "O9": -1.33, "O12": -1.33, "O16": -1.33, "O19": -1.33}, "homo_lumo_gap_eV": {"r²SCAN+rVV10": 6.48, "HSE06-D3(BJ)": 7.86}}, {"state": "H₂O", "formula": "H₂O", "bonded_neighbours_Å": {"H1": "O2 0.96"}, "bader_charges_e": {"H1": 0.57, "O2": -1.14}}]}, "run_times": ["r²SCAN+rVV10 relaxation in our DFT code, with the learned potential PET-MAD choosing the steps, 14 runs (140 to 164 atoms): 36 to 300 s each on 16 vCPUs (AMD EPYC, AMD EPYC 9755, Intel Xeon).", "r²SCAN+rVV10 single point in our DFT code, with a search for lower electronic states, 14 runs (140 to 164 atoms): 47 to 296 s each on 16 vCPUs (AMD EPYC, AMD EPYC 9755, Intel Xeon).", "search for low forms with the learned potential PET-MAD and D3(BJ), 9 runs (142 to 164 atoms): 1,704 to 5,005 s each on 16 vCPUs (AMD EPYC, Intel Xeon).", "search for low forms with the learned potential PET-MAD and D3(BJ) (140 atoms): 2,277 s on 32 vCPUs (Intel Xeon).", "rev-vdW-DF2 single point in our DFT code, with a search for lower electronic states, 5 runs (140 to 164 atoms): 32 to 88 s each on 16 vCPUs (AMD EPYC, AMD EPYC 9755, Intel Xeon).", "RPBE single point in our DFT code, with a search for lower electronic states, 5 runs (140 to 164 atoms): 20 to 57 s each on 16 vCPUs (AMD EPYC, AMD EPYC 9755, Intel Xeon).", "HSE06-D3(BJ) single point in our DFT code, with a search for lower electronic states, 3 runs (140 to 142 atoms): 14 to 16 s each on one H200.", "ωB97M-V single point in our DFT code, with a search for lower electronic states, 2 runs (140 to 142 atoms): 20 to 26 s each on one H200.", "HSE06-D3(BJ) single point in our DFT code, with a search for lower electronic states (156 atoms): 285 s on 16 vCPUs (AMD EPYC).", "ωB97M-V single point in our DFT code, with a search for lower electronic states (156 atoms): 999 s on 16 vCPUs (Intel Xeon).", "HSE06-D3(BJ) single point in our DFT code, with a search for lower electronic states (164 atoms): 16 s on one H100.", "ωB97M-V single point in our DFT code, with a search for lower electronic states, 2 runs (142 to 164 atoms): 30 to 32 s each on one H100.", "search for a molecule's low forms with the learned potential OrbMol-v2, 3 runs (3 to 22 atoms): 8 to 65 s each on 8 vCPUs (AMD EPYC, Intel Xeon).", "r²SCAN+rVV10 relaxation of a molecule in our DFT code, with the learned potential OrbMol-v2 choosing the steps, 3 runs (3 to 22 atoms): 14 to 75 s each on 16 vCPUs (AMD EPYC, Intel Xeon).", "r²SCAN+rVV10 single point of a molecule in our DFT code, with a search for lower electronic states, 2 runs (3 to 8 atoms): 32 to 40 s each on 8 vCPUs (AMD EPYC).", "rev-vdW-DF2 single point of a molecule in our DFT code, with a search for lower electronic states, 2 runs (3 to 8 atoms): 18 to 25 s each on 8 vCPUs (AMD EPYC).", "RPBE single point of a molecule in our DFT code, with a search for lower electronic states, 2 runs (3 to 8 atoms): 11 to 12 s each on 8 vCPUs (AMD EPYC).", "HSE06-D3(BJ) single point of a molecule in our DFT code, with a search for lower electronic states, 2 runs (3 to 8 atoms): 20 to 28 s each on 8 vCPUs (AMD EPYC).", "ωB97M-V single point of a molecule in our DFT code, with a search for lower electronic states, 2 runs (3 to 8 atoms): 66 to 117 s each on 8 vCPUs (AMD EPYC).", "r²SCAN+rVV10 single point of a molecule in our DFT code, with a search for lower electronic states (22 atoms): 110 s on 16 vCPUs (Intel Xeon).", "rev-vdW-DF2 single point of a molecule in our DFT code, with a search for lower electronic states (22 atoms): 52 s on 16 vCPUs (Intel Xeon).", "RPBE single point of a molecule in our DFT code, with a search for lower electronic states (22 atoms): 26 s on 16 vCPUs (Intel Xeon).", "HSE06-D3(BJ) single point of a molecule in our DFT code, with a search for lower electronic states (22 atoms): 84 s on 16 vCPUs (Intel Xeon).", "ωB97M-V single point of a molecule in our DFT code, with a search for lower electronic states (22 atoms): 206 s on 16 vCPUs (Intel Xeon).", "r²SCAN+rVV10 single point of the bulk crystal in our DFT code, with a search for lower electronic states (10 atoms): 4 s on 16 vCPUs (AMD EPYC).", "rev-vdW-DF2 single point of the bulk crystal in our DFT code, with a search for lower electronic states (10 atoms): 5 s on 16 vCPUs (AMD EPYC).", "RPBE single point of the bulk crystal in our DFT code, with a search for lower electronic states (10 atoms): 4 s on 16 vCPUs (AMD EPYC).", "HSE06-D3(BJ) single point of the bulk crystal in our DFT code, with a search for lower electronic states (10 atoms): 13 s on one H200.", "ωB97M-V single point of the bulk crystal in our DFT code, with a search for lower electronic states (10 atoms): 15 s on one H200."]}